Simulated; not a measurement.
{"formula": "HgAs2O6", "space_group": "P-31m", "property": "Seebeck coefficient against doping and temperature", "of": {"carriers": "electrons"}, "method": {"name": "Boltzmann equation at a constant relaxation time, on r²SCAN's bands with spin–orbit coupling", "program": "The DFT code and BoltzTraP2 26.3.1", "known_error": "In our only tests with gaps over 1 eV in r²SCAN, on three oxides and TiCoSb, whose gaps reach 2.2 eV, it fell short of all 14 measured coefficients, typically by a third."}, "notes": ["BoltzTraP2 interpolated the bands from 266 k-points that symmetry leaves distinct, and misses further points near the edges by about 1 meV.", "Each mass is that of one parabolic band with as many electrons and the same conductivity or Seebeck coefficient.", "The values without an axis are for grains of all orientations side by side.", "While one sign of carrier conducts, the coefficient depends on how the relaxation time changes with energy, and not on its length. The second set of values has scattering in proportion to the density of states, which in doped crystals missed measurements by more, nearly always falling short, and sometimes had the wrong sign.", "The highest power factor is sought among the dopings of 10¹⁷ to 10²¹ per cm³ that give the coefficient the carriers' own sign, and leave the Fermi level within 0.5 eV of the gap.", "Doping only moves the Fermi level in the static crystal's bands, which is crude at 10²¹ per cm³. Phonon drag and polarons are left out, and whether the crystal can be so doped or so heated isn't calculated.", "The remaining notes are on the crystal's structure and ground state.", "The gap in r²SCAN is typically 20 to 30% too narrow, by our tests."], "caution": "Some of these results are doubtful; see the notes after them.", "structure": {"cell": {"a": 4.87, "c": 5.039}, "sites": [["Hg", "1a", 0, 0, 0], ["As", "2d", "1/3", "2/3", 0.5], ["O", "6k", 0.379, 0, 0.2968]], "relaxed_in": "r²SCAN", "starting_structure": "a measured one from the Crystallography Open Database"}, "values": {"net_doping_per_cm3": [1e+18, 1e+19, 1e+20, 1e+21], "seebeck_coefficient_microvolt_per_K": {"300 K": [-304, -129, -34, null], "600 K": [-394, -205, -66, null], "900 K": [-448, -255, -96, null]}, "seebeck_coefficient_with_scattering_by_density_of_states_microvolt_per_K": {"300 K": [-256, -93, -17, null], "600 K": [-344, -159, -36, null], "900 K": [-396, -205, -57, null]}, "seebeck_coefficient_by_axis_microvolt_per_K": {"a": {"300 K": [-304, -129, -33, null], "600 K": [-394, -204, -66, null], "900 K": [-448, -254, -95, null]}, "c": {"300 K": [-304, -129, -34, null], "600 K": [-394, -205, -67, null], "900 K": [-448, -255, -96, null]}}, "conductivity_over_relaxation_time_1e18_per_ohm_m_s": {"300 K": [0.12, 1.2, 10, null], "600 K": [0.12, 1.1, 10, null], "900 K": [0.11, 1.1, 10, null]}, "conductivity_over_relaxation_time_by_axis_1e18_per_ohm_m_s": {"a": {"300 K": [0.12, 1.2, 11, null], "600 K": [0.12, 1.2, 10, null], "900 K": [0.11, 1.1, 10, null]}, "c": {"300 K": [0.12, 1.1, 10, null], "600 K": [0.11, 1.1, 10, null], "900 K": [0.11, 1.1, 9.9, null]}}, "undoped_seebeck_coefficient_microvolt_per_K": {"900 K": -473}, "undoped_seebeck_coefficient_with_scattering_by_density_of_states_microvolt_per_K": {"900 K": -745}, "undoped_seebeck_coefficient_by_axis_microvolt_per_K": {"a": {"900 K": -536}, "c": {"900 K": -354}}, "undoped_conductivity_over_relaxation_time_1e18_per_ohm_m_s": {"900 K": 0.0022}, "undoped_conductivity_over_relaxation_time_by_axis_1e18_per_ohm_m_s": {"a": {"900 K": 0.0022}, "c": {"900 K": 0.0023}}, "undoped_carriers_of_each_sign_per_cm3": {"900 K": 1.6e+16}, "fermi_level_above_the_conduction_band_bottom_eV": {"300 K": [-0.02, 0.06, 0.32, null], "600 K": [-0.1, 0.03, 0.31, null], "900 K": [-0.21, -0.01, 0.3, null]}, "conductivity_mass_in_electron_masses": {"300 K": [0.23, 0.24, 0.27, null], "600 K": [0.24, 0.25, 0.27, null], "900 K": [0.25, 0.25, 0.28, null]}, "seebeck_mass_in_electron_masses": {"300 K": [0.23, 0.23, 0.24, null], "600 K": [0.23, 0.23, 0.24, null], "900 K": [0.23, 0.24, 0.25, null]}, "highest_power_factor_over_relaxation_time_1e10_W_per_m_K2_s": {"300 K": 2.0, "600 K": 5.4, "900 K": 9.7}, "doping_at_that_power_factor_per_cm3": {"300 K": 1e+19, "600 K": 3e+19, "900 K": 5e+19}, "seebeck_coefficient_at_that_power_factor_microvolt_per_K": {"300 K": -131, "600 K": -136, "900 K": -136}, "gap_of_these_bands_eV": 1.44}, "ground_state": {"method": "r²SCAN", "program": "dft", "energy_above_hull_meV_per_atom": 0, "magnetic_order": "none"}, "notes_on_the_results": {"notes": ["The bands have a gap of 1.44 eV, against a gap of 1.50 eV without spin–orbit coupling.", "Within 0.3 eV of their bottom, the conduction bands have minima at Γ (one valley).", "The undoped values hang on the gap, and the coefficient above all on the assumption that electrons and holes have the same relaxation time. At 900 K they hold only for a perfect crystal, since a real one's defects can outnumber so few carriers. At 900 K the coefficient can be tens of μV/K off, since the sums count no state over 18 kT from the Fermi level. At 300 and 600 K the gap is too wide for the sums to give them.", "A null Seebeck coefficient at one doping is where the Fermi level would lie over 0.5 eV beyond the gap, which wasn't calculated."]}, "run_times": {"this_property": ["r²SCAN+SOC single point with band energies, 3 runs (9 atoms, 5×5×5 k-mesh): from 9 s (bands at 65 k-points) to 13 s (bands at 193 k-points) on 16 vCPUs (AMD EPYC), summing to 31 s.", "BoltzTraP2, band interpolation and Boltzmann transport (9 atoms, 6 bands, 266 irreducible k-points): 9 s on 4 vCPUs (Intel Xeon).", "BoltzTraP2, band interpolation and search for valleys (9 atoms, 6 bands, 266 irreducible k-points): 6 s on 4 vCPUs (Intel Xeon).", "Together these used 9.3 vCPU-minutes."]}}